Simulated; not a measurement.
{"formula": "Mg5Pt2Ga5", "space_group": "C2/m", "property": "a calculation that gave no result", "of": {"calculation": "a search for hops in a learned potential", "settings": {"ion": "Ga", "by": "vacancy"}}, "method": {"name": "a search for hops in a learned potential, for the crystal as relaxed in r²SCAN", "program": "UPET 0.3.1, and the DFT code"}, "structure": {"cell": {"a": 14.131, "b": 4.324, "c": 9.496, "beta": 131.68}, "sites": [["Mg", "2a", 0, 0, 0], ["Mg", "4i", 0.1255, 0, 0.8344], ["Mg", "4i", 0.1717, 0, 0.5228], ["Pt", "4i", 0.3515, 0, 0.919], ["Ga", "2d", 0, 0.5, 0.5], ["Ga", "4i", 0.2656, 0, 0.2307], ["Ga", "4i", 0.4421, 0, 0.7371]], "relaxed_in": "r²SCAN", "starting_structure": "a calculated one from the Alexandria database"}, "ground_state": {"method": "r²SCAN", "program": "dft", "energy_above_hull_meV_per_atom": 63, "magnetic_order": "none"}, "notes_on_the_results": {"notes": ["No barrier is given for Ga by vacancies, since the lowest path that was found between Ga's own sites needs a hop of 3.82 Å, while Pt's lie 2.51 Å from them, so that a cycle of jumps through those, which isn't tried, may be lower. So DFT had no sound path to calculate. The search ran in the learned potential PET-MAD, in a supercell of 60 atoms that repeats every 9.5 Å, with the crystal's lattice held. The vacancy and its saddles were then relaxed again in a cell of 300 atoms (18.7 Å), whose energies are given. The vacancy is lowest at Ga2. It is 0.08 eV higher when split, with one Ga between two empty sites, Ga1 and Ga3, that lie 2.86 Å apart (that Ga has 1 Pt at 2.62 Å, 2 Ga at 2.70 to 2.84 Å and 5 Mg at 2.81 to 3.25 Å); and 0.23 eV higher at Ga1. A plain vacancy at Ga3 isn't stable. Energies are counted from the vacancy's lowest form. The vacancy's lowest hops are one from Ga2 to the split form on Ga1/Ga3, in which 2 atoms move, but not in step, by 2.50 and 1.00 Å, with its saddle at 0.28 eV (0.57 in the smaller cell); one from the split form on Ga1/Ga3 to Ga1, of 1.00 Å along [1 0 −2], at 0.28 eV; one from Ga2 to Ga1, in which 2 atoms move, but not in step, by 3.82 and 2.86 Å, at 0.35 eV (0.92 in the smaller cell); another from Ga2 to the split form on Ga1/Ga3, in which 2 atoms move, but not in step, by 2.50 and 1.00 Å, at 0.56 eV; one from Ga2 to Ga1, of 2.50 Å in the ac plane, at 0.61 eV in the smaller cell. A saddle that is given only for the smaller cell couldn't be followed into the larger. Of 31 candidate hops, 27 were followed to a saddle, and 1 of those proved to be several hops in a row. The search dropped 1 of the 31 beforehand, for lying over about 5 eV halfway or for sliding to another resting place. As the potential relaxes them, without DFT, the hops that it followed to a saddle cross the crystal in the ab plane at 0.35 eV, which fails a check and may be far off. That figure doesn't count as a value. Every barrier, place, length and energy here, but the perfect crystal's, comes from structures that the learned potential relaxed and DFT didn't. Within one search, any second potential only recalculates the energies, with no atom moved, and its figures aren't given here."]}, "run_times": {"this_calculation": ["The learned potential PET-MAD, relaxations and nudged elastic bands for a vacancy's hops, then single points of the smaller cell in PET-OMat (59 atoms, at least 27 paths, minima and saddles relaxed again with 299 atoms): 3.1 h on 16 vCPUs (AMD EPYC)."]}}